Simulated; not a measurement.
{"material": "amorphous SiO₂/largely crystalline HfO₂ with an oxide layer of Li", "family": "dipole layers between amorphous silica and largely crystalline hafnia", "design": {"dopant": "Li", "codopant": null, "share": 50}, "added_cations_1e14_per_cm2": {"Li": 7.26}, "method": "Learned potentials made this structure. NEP89 quenched the two films, and PET-MAD relaxed them, and then, with every mass set to 25 u, melted the middle of the stack at 5000 K, held it at 3200 K for 4.5 ps, cooled it to 1400 K in 9 ps and then to 100 K, and relaxed it. r²SCAN at 500 eV (PAW, Γ point, dipole correction) then relaxed it for up to 12 steps, towards 0.12 eV/Å. Atoms tagged 0 stayed where the potentials put them, and those tagged 2 moved as one body. The undoped stacks' and crystalline oxides' values were calculated beforehand in the DFT code, with the same PAW files. A threshold shift is the vacuum step of a blank, which is the same stack with a layer of HfO₂, less this stack's.", "check_against_measurements": "This method missed its check: for six elements, differences between mean shifts were 0.32 V off, where 0.25 was allowed and predicting no change gives 0.44. That supports a large change's direction, and not its size. The other quantities are unchecked. No measured shift was compared for Li.", "limits": "There is no silicon channel, gate metal or fixed charge, and the layer was put at the interface by hand. The potentials have no explicit long-range electrostatics. PET-MAD's energies favour large dipoles more than r²SCAN's do, so it probably exaggerates differences between layers. The slab's free faces can set its gap. The melt's height is fixed by an assumed volume for each oxide, which the added thickness mostly repeats.", "note": "This is one small glass. Its step scatters from glass to glass by 0.6 to 1.2 V, depending on the layer, so only the mean of many is a prediction. A state's shares are as the DFT code divides it among the atoms, and another division would give other shares.", "zero_of_the_shifts": "The blank only adds HfO₂ to HfO₂, which should shift nothing, yet its vacuum step lies 0.26 ± 0.05 V from that of the stack with no layer, for an unknown cause. So the zero of these shifts is unsure by about that much, and those from the blank were mostly more negative than the measured ones.", "threshold_shift_of_all_cells_V": {"mean": -0.852, "standard_error": 0.079, "cells": 126, "mean_from_the_stack_with_no_layer": -0.586}, "r2SCAN": {"vacuum_step_hafnia_less_silica_eV": -0.466, "slab_gap_eV": 4.488, "highest_filled_state_shares": {"O": 0.92, "Si": 0.05, "Hf": 0.0, "Li": 0.03}, "lowest_empty_state_shares": {"O": 0.39, "Si": 0.0, "Hf": 0.61, "Li": 0.0}, "threshold_shift_V": -0.886, "largest_force_left_eV_per_angstrom": 0.259, "dopants": {"Li": {"effective_coordination_number": 2.92, "oxygen_bond_angstrom": 1.931, "share_of_its_oxygens_on_Si": 0.48, "share_of_its_oxygens_on_Hf": 0.74}}, "Si_O_Si_bridges": 42, "oxygens_on_one_Si": 12, "O_O_bonds": 0}, "structure_from_the_learned_potentials": {"cell_angstrom": [10.5, 10.5, 27.0], "elements": "O O O O Si O O Si O Si O Si O O O O O Si Si O O Si Si Si O Si O O O Si O O O Si Si O O O Si O Si O O Si O Si O O Si O O O O O Si O O O O O O Si O Si Si O O O Si O O Si O O Hf O O O O O Hf O Hf Hf O O O Hf Hf O Hf Hf O O Hf Hf O O O O O O O O O Hf O O Hf Hf O O O O O O O Hf O O O Hf Hf Hf O Hf Hf O O O Hf O O O Hf O O O Hf O Hf O Hf O Li Li Li O Li O Li O Li O Li Li", "tags": "111010101100111010101010011111110101000001110000000000011001110011110001112212122212112122222111111122121221212212112121112111222212211221112122111111111111", "positions_angstrom": [[2.848, 6.027, 11.175], [7.904, 8.161, 9.614], [0.966, 0.376, 11.929], [5.884, 2.443, 5.322], [1.83, 1.797, 15.549], [0.564, 1.267, 5.237], [6.909, 2.418, 11.917], [8.22, 1.629, 8.122], [8.944, 5.9, 9.008], [5.412, 5.037, 10.597], [4.979, 0.571, 7.087], [3.121, 4.092, 7.504], [7.108, 8.051, 12.105], [0.819, 9.299, 9.714], [1.292, 8.216, 12.199], [8.508, 2.124, 5.082], [9.434, 9.228, 11.492], [9.2, 8.319, 5.699], [1.69, 8.239, 8.838], [8.0, 7.351, 5.093], [5.61, 1.127, 9.529], [5.835, 0.018, 8.34], [8.4, 8.036, 11.178], [1.862, 1.843, 8.599], [3.276, 1.653, 5.453], [4.58, 7.687, 8.883], [8.274, 2.067, 9.672], [2.993, 4.957, 8.866], [0.603, 4.762, 10.384], [1.939, 5.576, 9.943], [6.791, 4.366, 10.022], [1.161, 6.789, 9.226], [7.012, 6.582, 7.37], [9.568, 5.358, 10.426], [3.934, 6.487, 5.992], [3.209, 8.38, 9.408], [9.583, 1.3, 7.319], [5.411, 6.386, 5.297], [4.66, 1.943, 6.272], [0.157, 7.94, 5.05], [6.974, 6.236, 5.769], [2.325, 3.284, 16.146], [3.13, 1.708, 9.545], [7.672, 3.187, 10.706], [1.915, 0.639, 7.507], [9.534, 1.0, 5.715], [1.792, 3.168, 7.636], [2.84, 7.321, 5.132], [8.152, 7.243, 8.33], [7.395, 0.229, 7.934], [2.162, 9.77, 5.246], [4.149, 7.168, 7.433], [7.429, 4.682, 5.45], [3.195, 5.057, 6.217], [1.643, 8.293, 5.629], [5.852, 0.569, 13.774], [5.192, 6.439, 9.735], [9.048, 9.944, 5.448], [7.467, 2.858, 7.364], [9.237, 6.613, 11.452], [4.538, 3.633, 10.516], [5.656, 1.899, 12.854], [4.41, 3.12, 7.361], [1.981, 0.748, 5.862], [4.477, 2.018, 10.299], [0.552, 1.703, 9.44], [5.567, 8.979, 8.715], [4.476, 1.365, 11.793], [7.337, 3.072, 5.756], [9.196, 7.953, 7.302], [1.437, 8.235, 7.226], [0.572, 9.442, 11.42], [8.962, 4.026, 11.196], [0.649, 8.662, 18.187], [2.263, 0.521, 21.522], [0.51, 6.92, 21.946], [2.217, 4.986, 13.55], [2.266, 9.768, 19.938], [7.606, 3.225, 18.299], [5.764, 9.775, 19.935], [9.262, 0.522, 21.52], [5.763, 7.248, 20.135], [5.768, 4.233, 17.814], [5.763, 0.525, 21.519], [9.644, 4.076, 15.887], [6.574, 0.405, 16.567], [5.763, 1.998, 20.129], [2.296, 9.844, 17.725], [7.514, 8.362, 20.418], [7.514, 4.48, 21.892], [5.763, 5.774, 21.523], [0.515, 3.108, 20.42], [4.014, 4.479, 21.895], [0.511, 3.673, 18.301], [5.84, 7.052, 13.305], [2.405, 4.35, 17.873], [5.549, 5.461, 12.155], [2.299, 8.486, 16.124], [0.268, 6.488, 14.57], [3.991, 3.203, 18.377], [0.513, 4.478, 21.892], [9.264, 7.243, 20.126], [7.176, 5.572, 17.302], [7.516, 6.922, 21.945], [7.454, 8.572, 18.237], [7.514, 3.112, 20.418], [2.263, 7.24, 20.132], [3.916, 8.477, 18.262], [4.012, 8.36, 20.422], [9.163, 4.52, 17.719], [7.514, 9.73, 21.893], [0.512, 9.727, 21.889], [7.356, 6.803, 14.596], [2.263, 1.991, 20.131], [5.06, 2.932, 13.892], [4.192, 5.592, 17.574], [4.011, 6.92, 21.95], [2.587, 6.898, 12.925], [9.264, 1.994, 20.131], [9.529, 6.457, 17.359], [4.215, 8.148, 12.768], [0.379, 7.545, 16.33], [4.013, 3.111, 20.42], [7.71, 7.367, 16.517], [5.657, 8.12, 16.337], [3.856, 7.164, 16.434], [2.263, 5.771, 21.524], [5.763, 4.526, 19.937], [4.013, 1.671, 21.946], [4.015, 9.729, 21.895], [5.019, 1.354, 15.536], [7.512, 1.672, 21.944], [9.261, 9.771, 19.935], [3.082, 1.107, 14.766], [0.925, 4.517, 14.988], [9.264, 4.52, 19.934], [0.513, 1.669, 21.95], [1.776, 5.822, 16.578], [5.709, 9.62, 17.769], [4.08, 0.313, 17.161], [9.263, 5.774, 21.518], [4.183, 6.416, 14.598], [0.514, 8.357, 20.417], [2.266, 4.52, 19.939], [7.441, 2.013, 16.85], [4.568, 9.967, 12.696], [4.036, 4.445, 13.946], [0.86, 2.42, 14.401], [0.122, 1.867, 11.144], [1.33, 0.823, 16.75], [0.083, 0.138, 8.624], [9.243, 8.596, 15.996], [1.96, 1.298, 13.122], [5.803, 2.962, 16.344], [9.11, 6.712, 13.712], [9.28, 9.444, 18.019]]}, "structure_after_r2SCAN": {"cell_angstrom": [10.5, 10.5, 27.0], "elements": "O O O O Si O O Si O Si O Si O O O O O Si Si O O Si Si Si O Si O O O Si O O O Si Si O O O Si O Si O O Si O Si O O Si O O O O O Si O O O O O O Si O Si Si O O O Si O O Si O O Hf O O O O O Hf O Hf Hf O O O Hf Hf O Hf Hf O O Hf Hf O O O O O O O O O Hf O O Hf Hf O O O O O O O Hf O O O Hf Hf Hf O Hf Hf O O O Hf O O O Hf O O O Hf O Hf O Hf O Li Li Li O Li O Li O Li O Li Li", "tags": "111010101100111010101010011111110101000001110000000000011001110011110001112212122212112122222111111122121221212212112121112111222212211221112122111111111111", "positions_angstrom": [[2.833, 6.074, 11.138], [7.954, 8.206, 9.591], [1.112, 0.388, 11.92], [5.884, 2.443, 5.322], [2.454, 1.626, 15.457], [0.564, 1.267, 5.237], [6.964, 2.365, 11.805], [8.22, 1.629, 8.122], [8.934, 5.896, 8.984], [5.485, 5.036, 10.586], [4.979, 0.571, 7.087], [3.121, 4.092, 7.504], [7.142, 8.124, 12.053], [0.842, 9.311, 9.702], [1.359, 8.242, 12.167], [8.508, 2.124, 5.082], [9.5, 9.293, 11.505], [9.2, 8.319, 5.699], [1.697, 8.238, 8.834], [8.0, 7.351, 5.093], [5.596, 1.124, 9.532], [5.835, 0.018, 8.34], [8.452, 8.105, 11.16], [1.862, 1.843, 8.599], [3.276, 1.653, 5.453], [4.591, 7.682, 8.883], [8.343, 2.084, 9.646], [2.99, 4.963, 8.855], [0.605, 4.776, 10.385], [1.936, 5.591, 9.925], [6.797, 4.328, 9.915], [1.148, 6.787, 9.188], [7.012, 6.582, 7.37], [9.578, 5.407, 10.409], [3.934, 6.487, 5.992], [3.216, 8.369, 9.406], [9.583, 1.3, 7.319], [5.411, 6.386, 5.297], [4.66, 1.943, 6.272], [0.157, 7.94, 5.05], [6.974, 6.236, 5.769], [3.032, 3.092, 16.068], [3.136, 1.764, 9.555], [7.709, 3.204, 10.647], [1.915, 0.639, 7.507], [9.534, 1.0, 5.715], [1.792, 3.168, 7.636], [2.84, 7.321, 5.132], [8.152, 7.243, 8.33], [7.395, 0.229, 7.934], [2.162, 9.77, 5.246], [4.149, 7.168, 7.433], [7.429, 4.682, 5.45], [3.195, 5.057, 6.217], [1.643, 8.293, 5.629], [6.132, 0.46, 13.691], [5.213, 6.442, 9.74], [9.048, 9.944, 5.448], [7.467, 2.858, 7.364], [9.319, 6.7, 11.38], [4.558, 3.664, 10.532], [5.804, 1.777, 12.796], [4.41, 3.12, 7.361], [1.981, 0.748, 5.862], [4.491, 2.042, 10.324], [0.561, 1.693, 9.45], [5.573, 8.974, 8.692], [4.487, 1.411, 11.835], [7.337, 3.072, 5.756], [9.196, 7.953, 7.302], [1.437, 8.235, 7.226], [0.647, 9.472, 11.407], [8.932, 4.101, 11.182], [1.316, 8.61, 18.095], [2.984, 0.48, 21.432], [1.231, 6.879, 21.857], [2.912, 4.923, 13.505], [2.987, 9.727, 19.848], [8.304, 3.196, 18.194], [6.484, 9.734, 19.845], [9.983, 0.482, 21.43], [6.484, 7.207, 20.046], [6.472, 4.22, 17.714], [6.484, 0.484, 21.429], [10.35, 4.124, 15.785], [7.196, 0.406, 16.42], [6.484, 1.957, 20.039], [3.003, 9.769, 17.654], [8.235, 8.321, 20.328], [8.234, 4.439, 21.802], [6.484, 5.734, 21.434], [1.235, 3.067, 20.33], [4.735, 4.438, 21.805], [1.211, 3.601, 18.207], [6.23, 6.945, 13.404], [3.128, 4.229, 17.794], [5.766, 5.451, 12.129], [3.023, 8.368, 16.113], [1.128, 6.523, 14.403], [4.723, 3.112, 18.276], [1.234, 4.437, 21.802], [9.984, 7.202, 20.036], [7.874, 5.548, 17.171], [8.237, 6.881, 21.856], [8.187, 8.587, 18.087], [8.235, 3.071, 20.328], [2.984, 7.2, 20.042], [4.654, 8.457, 18.202], [4.733, 8.319, 20.332], [9.87, 4.481, 17.636], [8.234, 9.689, 21.804], [1.232, 9.686, 21.799], [7.984, 6.887, 14.439], [2.984, 1.95, 20.041], [5.394, 2.814, 13.926], [4.833, 5.568, 17.722], [4.732, 6.88, 21.86], [2.635, 6.872, 12.941], [9.985, 1.953, 20.041], [10.223, 6.421, 17.323], [4.349, 7.908, 13.275], [1.109, 7.443, 16.321], [4.733, 3.07, 20.33], [8.372, 7.322, 16.369], [6.34, 8.109, 16.262], [4.59, 7.04, 16.444], [2.984, 5.73, 21.434], [6.483, 4.485, 19.847], [4.733, 1.63, 21.856], [4.735, 9.688, 21.806], [5.593, 1.363, 15.525], [8.233, 1.631, 21.854], [9.982, 9.73, 19.846], [3.618, 0.813, 14.659], [1.663, 4.378, 14.93], [9.985, 4.48, 19.844], [1.234, 1.628, 21.86], [2.471, 5.682, 16.485], [6.413, 9.601, 17.673], [4.728, 0.307, 17.131], [9.984, 5.733, 21.428], [5.241, 5.976, 14.939], [1.235, 8.316, 20.328], [2.986, 4.479, 19.849], [8.088, 2.004, 16.699], [4.426, 9.85, 13.545], [4.722, 4.483, 13.799], [1.5, 2.334, 14.34], [0.245, 1.851, 11.183], [1.933, 0.697, 16.683], [0.054, 0.139, 8.653], [9.998, 8.385, 15.69], [2.393, 1.279, 12.918], [6.502, 2.972, 16.23], [9.884, 7.372, 13.878], [9.996, 9.432, 18.02]]}, "run_times": ["melt and quench of 2 cells with the learned potential PET-MAD, 64 runs (156 atoms): 1,979 to 5,468 s each on 4 vCPUs (AMD EPYC, Intel Xeon).", "r²SCAN relaxation, 126 runs (156 atoms): 79 to 797 s each on 16 vCPUs (AMD EPYC, Intel Xeon).", "HSE06 single point, 4 runs (156 atoms): 360 to 636 s each on 16 vCPUs (AMD EPYC, Intel Xeon)."]}